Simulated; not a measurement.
{"formula": "C17H13ClN2O", "space_group": "P-1", "property": "orbital make-up of the electronic states", "method": {"name": "r²SCAN+rVV10, with Löwdin's projections of the states", "program": "our DFT code", "known_error": "In our tests on 61 crystals, our DFT code and VASP agreed within 0.05 eV on a centre and 1 point on a share nine times in ten, but another choice of orbitals often changes a share by 10 to 60% of itself, and typically moves a centre by 0.1 eV, or by 0.3 for an early metal's d and 0.7 for a metal's p."}, "notes": ["Our DFT code projects the states on free atoms' orbitals, made orthogonal by Löwdin's method, and our own script averages over energy, so counts and shares are approximate.", "A shell's centre is the mean energy of the middle 80% of its filled states, over all its element's atoms, and its marks are the means around their 10% and 90% points. Its count includes its share of the bonds, so a formally empty shell has one too.", "Energies are from the valence-band top, and states are counted down to −12 eV. A shell may have gaps between its marks, so its centre is a mean and needn't be a level. Weight in a distant band can pull a mark far out, and the centre too.", "The shares of the highest filled and the lowest empty state are means over any states that are degenerate with them. Those within 0.3 eV can differ, since a flatter band nearby can outweigh that state.", "The rest of the states lies in shells that aren't named, such as most elements' outer s, or in no orbital, as between the atoms.", "The remaining notes are on the crystal's structure and ground state.", "In a crystal of molecules, the gap in r²SCAN+rVV10 was typically 35 to 45% narrower than by G₀W₀ in our tests."], "caution": "Some of these results are doubtful; see the notes after them.", "structure": {"cell": {"a": 7.511, "b": 8.641, "c": 11.752, "alpha": 103.24, "beta": 93.16, "gamma": 106.31}, "sites": [["C", "2i", 0.0097, 0.1429, 0.1606], ["C", "2i", 0.017, 0.0075, 0.2096], ["C", "2i", 0.119, 0.0506, 0.7192], ["C", "2i", 0.0985, 0.3432, 0.5239], ["C", "2i", 0.1038, 0.436, 0.638], ["C", "2i", 0.142, 0.7898, 0.8187], ["C", "2i", 0.1497, 0.2018, 0.0919], ["C", "2i", 0.1616, 0.9341, 0.1852], ["C", "2i", 0.2605, 0.9803, 0.6991], ["C", "2i", 0.2513, 0.2922, 0.4887], ["C", "2i", 0.2732, 0.8508, 0.7498], ["C", "2i", 0.2645, 0.4804, 0.7187], ["C", "2i", 0.2673, 0.564, 0.8432], ["C", "2i", 0.2876, 0.127, 0.0696], ["C", "2i", 0.293, 0.9915, 0.1158], ["C", "2i", 0.4104, 0.3387, 0.5698], ["C", "2i", 0.4208, 0.4343, 0.6834], ["H", "2i", 0.018, 0.5291, 0.3346], ["H", "2i", -0.0264, 0.3075, 0.4613], ["H", "2i", 0.1094, 0.1514, 0.6813], ["H", "2i", 0.1488, 0.3067, 0.0562], ["H", "2i", 0.1497, 0.6948, 0.9631], ["H", "2i", 0.1663, 0.8309, 0.2224], ["H", "2i", 0.2469, 0.2177, 0.4003], ["H", "2i", 0.3663, 0.0257, 0.6455], ["H", "2i", 0.3902, 0.8016, 0.7367], ["H", "2i", 0.3922, 0.1724, 0.0153], ["H", "2i", 0.4021, 0.9331, 0.0974], ["H", "2i", 0.4603, 0.5782, 0.0767], ["H", "2i", 0.4519, 0.5281, 0.256], ["O", "2i", 0.3613, 0.6089, 0.0356], ["N", "2i", 0.1582, 0.6661, 0.8753], ["N", "2i", 0.3645, 0.5234, 0.9194], ["Cl", "2i", 0.3993, 0.7279, 0.4713]], "relaxed_in": "r²SCAN+rVV10", "starting_structure": "a measured one from the Crystallography Open Database"}, "values": {"filled_shells": {"C 2p": {"electrons_per_atom": 2.7, "centre_eV": -5.22, "lower_mark_eV": -9.7, "upper_mark_eV": -1.5}, "H 1s": {"electrons_per_atom": 0.6, "centre_eV": -6.4, "lower_mark_eV": -10.1, "upper_mark_eV": -3.7}, "O 2p": {"electrons_per_atom": 4.5, "centre_eV": -5.15, "lower_mark_eV": -8.8, "upper_mark_eV": -1.2}, "N 2p": {"electrons_per_atom": 3.4, "centre_eV": -5.38, "lower_mark_eV": -9.8, "upper_mark_eV": -0.9}, "Cl 3p": {"electrons_per_atom": 5.1, "centre_eV": -3.93, "lower_mark_eV": -7.1, "upper_mark_eV": -2.1}}, "shares_within_0.3_eV_of_the_valence_band_top_percent": {"C 2p": 63, "N 2p": 28, "O 2p": 7, "the rest": 2}, "shares_within_0.3_eV_of_the_conduction_band_bottom_percent": {"C 2p": 80, "N 2p": 12, "O 2p": 2, "H 1s": 1, "the rest": 5}, "shares_of_the_highest_filled_state_percent": {"C 2p": 66, "N 2p": 27, "O 2p": 6, "the rest": 1}, "shares_of_the_lowest_empty_state_percent": {"C 2p": 80, "N 2p": 12, "O 2p": 2, "H 1s": 1, "the rest": 5}}, "ground_state": {"method": "r²SCAN+rVV10", "program": "our DFT code", "energy_above_hull_meV_per_atom": 274, "magnetic_order": "none"}, "notes_on_the_results": {"notes": ["What a shell has below the lowest energy that is counted, as in the 2s bands of N, O and F, is left out, so its count can be short. That limit may run through a band here, so the marks and centres of H 1s may depend on it.", "The remaining notes are on the crystal's structure and ground state.", "Its volume ends 5% smaller than in the measured structure from which it began. The calculation leaves out thermal and zero-point expansion."]}, "run_times": {"this_property": ["Our DFT code, r²SCAN+rVV10 single point with density of states (68 atoms, 36 k-points, 280-point k-mesh for the density of states): 3.0 min on 16 vCPUs (AMD EPYC)."]}}